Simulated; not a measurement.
{"formula": "Ca2Ir2In3Ge", "space_group": "Cm", "property": "electric field gradients and quadrupole couplings", "method": {"name": "r²SCAN", "program": "dft", "known_error": "These runs use's own PAW data, which differ from the ground state's."}, "notes": ["The gradients are for atoms at rest. Vzz is the tensor's principal value of largest size. A coupling is the size of eQVzz/h, for the isotope's tabulated quadrupole moment Q (Stone, IAEA, INDC(NDS)-0833, 2021). A site's number counts its element's sites in the structure's order.", "Spin–orbit coupling is left out, which can move the gradients at and beside Ir and In. In our tests it moved some heavy elements' by next to nothing, and Bi's in Bi₂Se₃ by over half."], "caution": "Some of these results are doubtful; see the notes after them.", "values": {"sites": {"Ca1": {"Vzz_1e21_V_per_m2": -3.41, "asymmetry": 0.92, "isotope": "43Ca", "quadrupole_coupling_size_MHz": 3.36, "highest_NQR_line_MHz": 0.654}, "Ca2": {"Vzz_1e21_V_per_m2": -3.34, "asymmetry": 0.95, "isotope": "43Ca", "quadrupole_coupling_size_MHz": 3.29, "highest_NQR_line_MHz": 0.638}, "Ir1": {"Vzz_1e21_V_per_m2": 14.0, "asymmetry": 0.77, "Vzz_axis": "at 89° to its shortest bond (to Ge)", "isotope": "191Ir", "quadrupole_coupling_size_MHz": 277, "highest_NQR_line_MHz": 151}, "Ir2": {"Vzz_1e21_V_per_m2": 5.03, "asymmetry": 0.13, "Vzz_axis": "at 51° to its shortest bond (to Ge)", "isotope": "191Ir", "quadrupole_coupling_size_MHz": 99.2, "highest_NQR_line_MHz": 49.7}, "In1": {"Vzz_1e21_V_per_m2": 10.5, "asymmetry": 0.47, "isotope": "115In", "quadrupole_coupling_size_MHz": 197, "highest_NQR_line_MHz": 32.2}, "In2": {"Vzz_1e21_V_per_m2": 9.45, "asymmetry": 0.44, "isotope": "115In", "quadrupole_coupling_size_MHz": 176, "highest_NQR_line_MHz": 28.9}, "In3": {"Vzz_1e21_V_per_m2": 9.31, "asymmetry": 0.41, "isotope": "115In", "quadrupole_coupling_size_MHz": 174, "highest_NQR_line_MHz": 28.6}, "Ge": {"Vzz_1e21_V_per_m2": 10.8, "asymmetry": 0.46, "isotope": "73Ge", "quadrupole_coupling_size_MHz": 51.4, "highest_NQR_line_MHz": 8.42}}}, "structure": {"cell": {"a": 10.553, "b": 4.299, "c": 7.552, "beta": 91.45}, "sites": [["Ca", "2a", 0, 0, 0], ["Ca", "2a", 0.1383, 0, 0.5268], ["Ir", "2a", 0.2742, 0, 0.9759], ["Ir", "2a", 0.8482, 0, 0.5161], ["In", "2a", 0.4145, 0, 0.2973], ["In", "2a", 0.435, 0, 0.6989], ["In", "2a", 0.7107, 0, 0.2008], ["Ge", "2a", 0.7283, 0, 0.8071]], "relaxed_in": "r²SCAN", "starting_structure": "a calculated one from the Open Quantum Materials Database"}, "ground_state": {"method": "r²SCAN", "program": "dft", "energy_above_hull_meV_per_atom": 49, "magnetic_order": "none"}, "notes_on_the_results": {"notes": ["By Löwdin's projections in the DFT code, Ir1's d orbitals hold 8.22 electrons, and dxy + dx²−y² − (dxz + dyz)/2 − dz² is −0.10, with z along the axis of Vzz; Ir2's d orbitals hold 8.26 electrons, and dxy + dx²−y² − (dxz + dyz)/2 − dz² is −0.06, with z along the axis of Vzz. These counts move charge from anions to cations, so they compare only between sites with like neighbours, and to about 0.03 electron. A positive imbalance makes Vzz more positive, but uneven p orbitals, which aren't counted, often outweigh it.", "The gradient at Ir1 and Ir2 is less sure than the known error says.", "At Ca1, Ca2, In1, In2, In3 and Ge, a coarser mesh of k-points may change the gradient by up to a quarter, or by 0.04 × 10²¹ V/m² where it is small.", "Where the asymmetry is near 1, Vzz's sign and axis say little."]}, "run_times": {"this_property": ["r²SCAN single point with electric field gradients (8 atoms, 2,304 k-points): 50 s on 16 vCPUs (Intel Xeon).", "r²SCAN single point with electric field gradients on a coarser k-mesh as a check (8 atoms, 1,080 k-points): 3.2 min on 4 vCPUs (Intel Xeon).", "r²SCAN single point (8 atoms, 540 k-points): 22 s on 16 vCPUs (AMD EPYC).", "Together these used 32 vCPU-minutes."]}}